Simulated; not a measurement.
{"step": "CH3CH2CH2* → CH3CHCH2* + H*", "face": "RuAl(110)", "about": "Part of a network of reactions for the thermal atomic layer deposition of RuAl on itself. The slab was cut from the crystal at rev-vdW-DF2's lattice (a = 2.993 Å), and is 6.3 Å thick, with its lowest 50% of atoms held and Al and Ru outermost. In rev-vdW-DF2 its surface energy is 42% above that of the lowest face that was tried, (100), at chemical potentials midway between those of the film's equilibria with its two neighbouring solids. In rev-vdW-DF2's tests of this slab with Cl, CO and an adatom, a finer k-mesh than the energies' moved an energy of adsorption by up to 0.007 eV (0.4%), a wider cell (where the site was the same) by 0.01 eV (0.6%), and more held layers by 0.05 eV (2.7%), where the percentages are of those energies' mean size. The clean slab has no moment in rev-vdW-DF2, but r²SCAN+rVV10 has a magnetic state that is 1 meV an atom lower, which isn't used.", "method": "Plane-wave PAW DFT in our DFT code. rev-vdW-DF2 made the structures and vibrations, from starts that learned potentials proposed, and r²SCAN+rVV10, optB88-vdW and RPBE are single points on those structures. optB88-vdW is close kin to rev-vdW-DF2, so their agreement shows little, and RPBE has no dispersion, so it binds large fragments too weakly. A star marks what is adsorbed. Each fragment is alone in its cell on a clean face, where a film that grows is crowded and rough. Energies are electronic, with no zero-point energy unless they say so. The slab is Al32Ru32, with its lowest 32 atoms held, in a cell of 1.01 nm² by 25 Å, with a dipole correction. Its k-mesh is 2×2 shifted for structures and 3×3 for energies, which are extrapolated from a Gaussian smearing of 0.2 eV. Each energy had a search for lower electronic states. rev-vdW-DF2's also tested for a magnet, and the other methods have spin only where it found one. Wavenumbers are with the slab held still, so by the reduced mass the stretch of a bond to one of its atoms is too low, by up to about half where that atom is much the lighter. Reactants and products are each at their lowest found, and apart, from runs that aren't among those timed here. Atoms count as bonded within 1.22 times the sum of their covalent radii plus 0.1 Å, and hollows of different stacking aren't told apart.", "search": "The learned potential PET-MAD began 18 scans and 40 guesses with the bonds half made, and refined the lowest, which it also tried at 24 other places. Another learned potential climbed from 32 copies of the lowest tops. DFT tried 2 of the lowest paths, and a lower one may exist. Moves between sites and conformers are taken to be faster than the step. One calculator jumped between all these structures, which is the likely cause of any warning on its trajectory's energy.", "known_errors": ["Against 15 barriers of small molecules on Ru, Rh, Ir and NiAl, derived from measurements (three are those of functionals that match molecular beams, one of them RPBE), the mean absolute error was 0.41 eV (46% of the mean size) in rev-vdW-DF2, 0.50 (55%) in r²SCAN+rVV10, 0.35 (39%) in optB88-vdW and 0.16 (18%) in RPBE. On average rev-vdW-DF2 put the 7 from the gas 0.56 eV (77%) too low, the 5 splittings on the surface 0.29 eV (31%) too low and the 3 recombinations 0.28 eV (22%) too high. In rev-vdW-DF2, 29 differences between them of over 0.2 eV (0.87 on average) were 58% off, and 86% had the right sign. So rev-vdW-DF2 missed our pass mark (0.2 eV and 25%, with differences under 50% off and 85% right in sign). RPBE met it. Trends between faces are barely tested. No measured case had a halogen, a precursor or a large ligand, or was on Mo or a silicide.", "A random 162 steps were searched again on PET-MAD alone, about three times as hard and from another seed. In rev-vdW-DF2 its top was over 0.1 eV lower (about 14% of a typical barrier) in 24, and that much higher in 11. Only 10 of the lower ones were converged saddles that lead to the products, and those were at most 0.5 eV lower.", "As a test of the program alone, VASP made r²SCAN+rVV10 single points on the same structures for 1099 steps of smaller fragments without spin. Its barriers differed from our DFT code's by a mean 0.004 eV (0.6% of their mean size), and by at most 0.03."], "outcome": "The top is a saddle that was converged on DFT's forces, with a negative curvature along its mode. DFT relaxations from its two sides gave the structures before and after it. Those could stop at 0.05 eV/Å, so either may be a shelf and no true minimum.", "top_above_the_reactants_eV": {"rev-vdW-DF2": 0.08, "r²SCAN+rVV10": 0.08, "optB88-vdW": 0.11, "RPBE": 0.11, "range": "0.03 eV, of values near zero (0.03 eV without RPBE)"}, "reaction_energy_eV": {"rev-vdW-DF2": -0.48, "r²SCAN+rVV10": -0.51, "optB88-vdW": -0.47, "RPBE": -0.41, "range": "0.10 eV, 21% of their mean size (0.04 eV without RPBE)", "signs": "agree"}, "rates": {"about": "By transition-state theory, at kT/h over the highest in free energy of the top and the two sides, with no tunnelling, diffusion or count of equivalent paths. Where two fragments meet, a constant is per site, and is to be multiplied by both coverages. The adsorbate's atoms vibrate harmonically on a rigid slab, with imaginary modes and those under 50 cm⁻¹ raised to that, which understates the entropy of what is loosely bound.", "°C": [200, 300, 400], "forward": {"rev-vdW-DF2_zero_point_change_to_the_top_eV": -0.09, "rev-vdW-DF2_prefactor_over_the_top_at_300_°C_per_s": "8.6e+12", "log10_rate_constant_per_s": {"rev-vdW-DF2": [13.0, 13.0, 13.1], "r²SCAN+rVV10": [12.9, 13.0, 13.1], "optB88-vdW": [12.7, 12.8, 12.9], "RPBE": [12.7, 12.8, 12.8], "range": [0.3, 0.2, 0.3], "range_without_RPBE": [0.3, 0.2, 0.2]}}, "backward": {"rev-vdW-DF2_zero_point_change_to_the_top_eV": 0.01, "rev-vdW-DF2_prefactor_over_the_top_at_300_°C_per_s": "6.3e+12", "log10_rate_constant_per_s": {"rev-vdW-DF2": [6.7, 7.8, 8.6], "r²SCAN+rVV10": [6.4, 7.5, 8.3], "optB88-vdW": [6.5, 7.6, 8.4], "RPBE": [7.2, 8.2, 8.9], "range": [0.8, 0.7, 0.6], "range_without_RPBE": [0.3, 0.3, 0.3]}}}, "in_rev-vdW-DF2": {"apart": {"CH3CH2CH2*": "C to 1 Al and 2 Ru; H to 1 Ru (×2); C to 1 Ru", "CH3CHCH2*": "C to 1 Al and 2 Ru; H to 1 Ru; C to 1 Ru", "H*": "H to 2 Ru"}, "along_the_path": {"before": {"eV_against_the_top_on_the_structures_mesh": -0.08, "parting_C4–H5_Å": 1.22, "bonded": "C to 1 Al and 2 Ru; H to 1 Ru (×2); C to 1 Ru"}, "top": {"eV_against_the_top_on_the_structures_mesh": 0.0, "parting_C4–H5_Å": 1.51, "bonded": "C to 1 Al and 2 Ru; H to 1 Ru (×2); C to 1 Ru"}, "after": {"eV_against_the_top_on_the_structures_mesh": -0.55, "parting_C4–H5_Å": 2.46, "bonded": "C to 1 Al and 2 Ru; H to 1 Ru; C to 1 Ru; H to 1 Al and 2 Ru"}}, "at_the_top": {"bonds_to_the_slab_Å": {"C1–Ru(s)": [2.23, 2.37], "C1–Al(s)": [2.46], "H2–Ru(s)": [1.95], "C4–Ru(s)": [2.25], "H5–Ru(s)": [1.67]}, "own_bonds_Å": {"C1–H2": 1.16, "C1–C4": 1.47, "C4–C7": 1.52}, "bader_charge_e": -0.39, "bader_charges_e": {"C1": -0.36, "C4": -0.06, "C7": 0.04}, "work_function_eV": {"clean": 4.91, "with_it": 4.22}, "d_band_centre_of_the_bonded_atoms_when_clean_eV": -0.83, "largest_move_of_a_slab_atom_Å": 0.24, "wavenumbers_cm-1": "741i 75 102 166 202 237 332 437 482 562 742 883 995 996 1076 1114 1157 1178 1282 1351 1362 1431 1439 1855 2325 2911 2934 2989 3001 3016", "structure_Å": "C1 0.00 0.00 1.81; H2 -1.00 -0.56 1.94; H3 0.81 -0.64 2.20; C4 0.01 1.33 2.43; H5 0.29 2.52 1.55; H6 -0.98 1.69 2.73; C7 1.09 1.61 3.46; H8 0.83 1.10 4.41; H9 2.06 1.24 3.12; H10 1.18 2.68 3.67; Al(s) 1.29 -0.94 -0.07; Ru(s) 0.36 1.52 0.21; Ru(s) -1.36 -0.82 0.04"}}, "run_times": ["a search for a fragment's poses with the learned potential PET-MAD (74 atoms): 230 s on 16 vCPUs (AMD EPYC).", "a search for a step's saddles with the learned potential PET-MAD (74 atoms): 853 s on 16 vCPUs (Intel Xeon).", "rev-vdW-DF2 search for a saddle and its ends in our DFT code, with the learned potential PET-MAD choosing the steps (74 atoms): 742 s on 16 vCPUs (Intel Xeon).", "rev-vdW-DF2 relaxation of a slab in our DFT code (64 atoms): 22 s on 16 vCPUs (AMD EPYC).", "rev-vdW-DF2 single point on a slab in our DFT code, with a search for lower electronic states, 3 runs (64 to 74 atoms): 15 to 615 s each on 16 vCPUs (AMD EPYC, Intel Xeon).", "r²SCAN+rVV10 single point on a slab in our DFT code, with a search for lower electronic states, 2 runs (64 to 74 atoms): 90 to 202 s each on 16 vCPUs (AMD EPYC, Intel Xeon).", "optB88-vdW single point on a slab in our DFT code, with a search for lower electronic states, 2 runs (64 to 74 atoms): 26 to 29 s each on 16 vCPUs (AMD EPYC).", "RPBE single point on a slab in our DFT code, with a search for lower electronic states, 2 runs (64 to 74 atoms): 24 to 27 s each on 16 vCPUs (AMD EPYC).", "searches for saddles and their ends with a learned potential, and not DFT (74 atoms): 21 s on one shared H100.", "rev-vdW-DF2 force constants of an adsorbate by finite differences in our DFT code, 2 runs (74 atoms): 247 to 375 s each on 16 vCPUs (AMD EPYC)."]}